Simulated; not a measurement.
{"material": "amorphous Al₇₇Si₁₇Ca₆ oxide", "family": "silicate glasses and oxynitrides", "design": {"base": "Al", "second": "Si", "second_percent": 17, "third": "Ca", "third_percent": 6, "fourth": null, "fourth_percent": 0, "nitrogen": 0}, "nominal_atomic_percent": {"Al": 30.14, "Ca": 2.35, "O": 60.86, "Si": 6.65}, "method": "One cell of this glass, which learned potentials quenched from the melt and DFT then relaxed. One cell's values scatter about the glass's. Springs kept the hot anions from pairing. So fast a quench leaves more disorder than a real glass has, and the composition may really crystallise or unmix. VASP then calculated the cells in r²SCAN+rVV10 at one k-point, without spin. A cell counts as relaxed if no force is over 0.15 eV/Å. A learned potential proposes how the ions follow a strain or a field, and directions in which it slides are pinned. That can leave one cell's modulus a fifth too high. The moduli are Voigt's averages, an upper bound. Neighbours are counted within 1.32 times the cation's usual distance to its three nearest anions, and their means are over the cations. The mean bond length averages each kind of bond's median. The formation energy is from the elements' crystals and molecules, whose runs had their own cutoff and k-meshes, with no correction. The electrons' responses are plain r²SCAN's. The spectrum is of independent electrons on a finer mesh, with the empty bands raised by HSE06's shift. Tauc's line is fitted where α is 30,000 to 200,000 per cm, and no gap is given where it ends well below the cells' lowest transitions. The index is at 633 nm, from ε∞ in a finite field, with that spectrum's dispersion.", "check_against_measurements": {"summary": "Against measurements on dense films and bulk glasses of oxides and oxynitrides, this method's mean error, and its root-mean-square error in a change, were: density 1% low and 5% (45 cases); Young's modulus 18% low and 21% (29 cases); index 1% high and 3% (34 cases); dielectric constant κ 3% low and 37% (76 cases); Tauc gap 13% low and 23% (31 cases, and 1 with no value). Over amorphous materials of all sorts, they were 1% high and 2% for 50 bond lengths, and 1% high and 13% for 53 coordination numbers. No formation energy or thermal conductivity was compared.", "properties": {"density": {"bar": "met", "least_change_taken_as_resolved": "12%"}, "Young's modulus": {"bar": "missed, with an error in a change of 21% (23% among films), against a bar of 11% and 64% for predicting no change", "least_change_taken_as_resolved": "26%"}, "refractive index": {"bar": "missed, with an error in a change of 4.1% among films, against a bar of 3.5% and 19% for predicting no change", "least_change_taken_as_resolved": "7%"}, "dielectric constant κ": {"bar": "missed, with an error in a change of 37% (45% among films), against a bar of 15% and 90% for predicting no change", "least_change_taken_as_resolved": "57%"}, "Tauc gap": {"bar": "missed, with an error in a change of 23%, against a bar of 9% and 39% for predicting no change", "least_change_taken_as_resolved": "26%"}, "mean bond length": {"bar": "missed, with an error in a change of 2.7% among films, against a bar of 2% and 22% for predicting no change", "least_change_taken_as_resolved": "4%"}, "mean coordination number": {"bar": "missed, with an error in a change of 13% (15% among films), against a bar of 10% and 69% for predicting no change", "least_change_taken_as_resolved": "17%"}}}, "atoms_in_the_cell": {"Al": 30, "Ca": 3, "O": 60, "Si": 6}, "density_g_per_cm3": 3.092, "youngs_modulus_gpa": 129.04, "mean_coordination": 4.692, "mean_bond_length_angstrom": 1.851, "formation_energy_ev_per_atom": -3.189, "static_dielectric_constant": 7.92, "refractive_index": 1.664, "tauc_gap_ev": 5.689, "bulk_modulus_gpa": 90.218, "shear_modulus_gpa": 51.141, "electronic_dielectric_constant": 2.73, "hse06_gap_between_levels_at_gamma_ev": 5.358, "failures": [], "structure_from_the_learned_potential": {"cubic_cell_side_angstrom": 10.365, "positions_angstrom": {"Al": [[9.682, 9.881, 0.952], [5.793, 9.069, 4.968], [5.123, 0.733, 1.441], [1.114, 3.049, 8.168], [10.342, 2.268, 2.005], [2.278, 6.671, 2.073], [2.039, 9.905, 2.319], [9.798, 9.774, 6.069], [7.033, 2.99, 2.338], [3.504, 5.111, 8.097], [8.983, 4.689, 1.616], [1.914, 4.661, 0.425], [3.894, 2.717, 6.599], [0.998, 7.986, 10.033], [1.81, 2.172, 4.189], [3.717, 3.457, 2.353], [5.053, 4.975, 5.455], [2.783, 10.115, 5.588], [7.994, 1.875, 0.168], [7.506, 7.513, 1.282], [4.925, 5.172, 0.607], [3.163, 7.556, 4.56], [7.554, 5.801, 9.489], [8.872, 8.465, 8.973], [8.209, 1.014, 3.915], [9.742, 2.565, 6.131], [0.866, 0.202, 8.299], [5.83, 8.18, 8.042], [10.248, 5.349, 8.341], [5.058, 1.636, 4.342]], "Ca": [[6.85, 3.598, 7.646], [1.254, 5.058, 5.028], [8.206, 7.053, 6.343]], "O": [[0.427, 2.915, 4.814], [3.313, 8.064, 1.751], [1.234, 1.188, 2.758], [4.368, 7.221, 8.261], [5.626, 9.781, 8.683], [6.092, 4.976, 9.677], [10.36, 1.731, 7.708], [5.717, 6.923, 1.331], [6.738, 1.432, 1.311], [8.384, 6.099, 0.685], [4.302, 1.68, 2.742], [10.29, 9.589, 9.469], [6.739, 5.409, 5.273], [8.187, 3.362, 5.728], [6.685, 1.926, 3.85], [3.111, 0.239, 1.034], [4.652, 1.446, 10.046], [1.136, 10.015, 6.602], [8.349, 8.805, 0.37], [2.159, 6.235, 7.565], [5.085, 1.797, 7.496], [0.21, 4.151, 7.037], [1.779, 6.877, 3.689], [2.786, 1.546, 5.59], [4.869, 8.011, 3.795], [7.905, 4.518, 3.091], [2.489, 9.435, 3.978], [1.362, 6.464, 0.595], [0.284, 4.029, 1.671], [9.35, 5.65, 4.998], [5.608, 9.451, 1.718], [4.805, 3.195, 5.142], [7.298, 9.693, 4.284], [3.267, 5.21, 1.787], [0.855, 9.011, 1.297], [4.883, 4.572, 7.166], [2.618, 3.581, 3.666], [3.728, 5.983, 5.119], [9.16, 0.912, 5.426], [2.687, 2.881, 0.816], [7.155, 1.631, 8.996], [2.163, 8.636, 8.801], [9.644, 1.281, 0.583], [8.853, 9.082, 7.348], [5.41, 3.9, 1.861], [3.49, 4.991, 9.822], [0.797, 4.248, 9.449], [6.197, 8.148, 6.348], [3.138, 8.425, 6.239], [7.973, 7.544, 2.934], [8.033, 3.517, 0.723], [4.738, 0.081, 5.171], [10.116, 7.08, 8.944], [8.848, 2.252, 2.864], [9.113, 10.012, 2.712], [9.567, 8.499, 4.873], [7.278, 7.456, 8.819], [2.707, 3.505, 7.587], [2.017, 1.354, 9.117], [8.486, 5.119, 8.213]], "Si": [[2.999, 1.495, 0.025], [8.118, 4.68, 4.733], [4.866, 8.11, 2.134], [5.664, 0.992, 8.748], [8.571, 8.811, 3.662], [2.906, 7.684, 7.719]]}}, "structure_relaxed_by_dft": {"cubic_cell_side_angstrom": 10.34, "positions_angstrom": {"Al": [[9.662, 9.861, 0.951], [5.783, 9.039, 4.965], [5.123, 0.729, 1.434], [1.107, 3.033, 8.151], [10.33, 2.264, 2.001], [2.261, 6.651, 2.071], [2.044, 9.864, 2.316], [9.772, 9.76, 6.061], [7.024, 2.977, 2.32], [3.497, 5.115, 8.076], [8.969, 4.691, 1.61], [1.901, 4.64, 0.43], [3.895, 2.742, 6.582], [0.993, 7.966, 10.009], [1.81, 2.17, 4.179], [3.718, 3.448, 2.356], [5.035, 4.974, 5.424], [2.783, 10.101, 5.584], [7.993, 1.876, 0.148], [7.474, 7.508, 1.275], [4.901, 5.159, 0.602], [3.137, 7.554, 4.551], [7.532, 5.771, 9.476], [8.845, 8.447, 8.956], [8.195, 1.012, 3.896], [9.713, 2.567, 6.114], [0.858, 0.199, 8.285], [5.812, 8.141, 8.034], [10.226, 5.336, 8.318], [5.05, 1.627, 4.332]], "Ca": [[6.827, 3.591, 7.628], [1.25, 5.042, 5.02], [8.199, 7.039, 6.33]], "O": [[0.415, 2.903, 4.784], [3.294, 8.051, 1.756], [1.245, 1.184, 2.751], [4.35, 7.168, 8.241], [5.583, 9.743, 8.662], [6.063, 4.95, 9.641], [10.321, 1.719, 7.692], [5.697, 6.898, 1.322], [6.733, 1.433, 1.286], [8.363, 6.094, 0.683], [4.299, 1.672, 2.73], [10.269, 9.558, 9.455], [6.718, 5.411, 5.249], [8.157, 3.359, 5.713], [6.671, 1.909, 3.825], [3.11, 0.227, 1.03], [4.648, 1.446, 10.023], [1.138, 9.994, 6.589], [8.317, 8.801, 0.37], [2.126, 6.223, 7.548], [5.064, 1.79, 7.472], [0.2, 4.13, 7.019], [1.755, 6.859, 3.683], [2.787, 1.556, 5.574], [4.859, 7.99, 3.792], [7.885, 4.508, 3.073], [2.49, 9.405, 3.978], [1.352, 6.446, 0.592], [0.298, 4.031, 1.673], [9.332, 5.644, 4.979], [5.609, 9.423, 1.717], [4.808, 3.193, 5.112], [7.286, 9.662, 4.282], [3.265, 5.202, 1.787], [0.852, 8.981, 1.301], [4.856, 4.543, 7.133], [2.62, 3.581, 3.667], [3.705, 5.984, 5.121], [9.137, 0.915, 5.408], [2.684, 2.875, 0.823], [7.148, 1.609, 8.96], [2.169, 8.627, 8.792], [9.642, 1.283, 0.574], [8.821, 9.079, 7.339], [5.405, 3.89, 1.856], [3.467, 4.977, 9.797], [0.785, 4.229, 9.43], [6.18, 8.11, 6.342], [3.133, 8.413, 6.234], [7.953, 7.52, 2.925], [8.036, 3.519, 0.699], [4.729, 0.078, 5.165], [10.092, 7.066, 8.914], [8.827, 2.247, 2.837], [9.095, 9.99, 2.705], [9.556, 8.477, 4.871], [7.257, 7.431, 8.816], [2.694, 3.501, 7.574], [2.008, 1.351, 9.095], [8.463, 5.109, 8.19]], "Si": [[2.993, 1.488, 0.028], [8.095, 4.674, 4.716], [4.852, 8.086, 2.134], [5.65, 0.983, 8.72], [8.559, 8.782, 3.657], [2.891, 7.666, 7.702]]}}, "run_times": ["melt and quench on the learned potential PET-MAD-S 1.6 (with VASP's single points, to correct its pressure), 6 runs (99 to 100 atoms): 7,233 to 8,158 s each on 4 vCPUs (AMD EPYC).", "r²SCAN+rVV10 relaxation in VASP, 6 runs (99 to 100 atoms): 176 to 675 s each on 16 vCPUs (AMD EPYC, Intel Xeon).", "r²SCAN response to a field in VASP, 4 runs (99 to 100 atoms): 868 to 955 s each on 16 vCPUs (AMD EPYC).", "r²SCAN+rVV10 force constants in VASP, 4 runs (99 to 100 atoms): 381 to 632 s each on 16 vCPUs (AMD EPYC, Intel Xeon).", "r²SCAN+rVV10 elastic constants in VASP, 6 runs (99 to 100 atoms): 723 to 1,073 s each on 16 vCPUs (AMD EPYC).", "HSE06 levels in VASP, 4 runs (99 to 100 atoms): 117 to 169 s each on 16 vCPUs (AMD EPYC, Intel Xeon).", "r²SCAN optical spectrum in VASP, 4 runs (99 to 100 atoms): 344 to 598 s each on 16 vCPUs (AMD EPYC, Intel Xeon)."]}